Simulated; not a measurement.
{"formula": "SrCuSeF", "space_group": "P4/nmm", "property": "surface energy and band edges", "of": {"face": "(1 0 1)", "termination": "Se, with CuF at 0.62 Å beneath it as cut"}, "method": {"name": "r²SCAN on a slab, with HSE06 for the band edges that are marked so", "program": "dft", "known_error": "In our tests on ten faces, ionisation energies were on average 0.4 eV off in HSE06 and 0.8 in r²SCAN, and up to 1.1 and 1.7 too low (MgO), and seven faces' affinities 0.3 and 0.4 eV off on average, and up to 0.9 and 1.2; the surface energy is untested."}, "notes": ["The band edges are the crystal's own, and leave out the face's states in the gap.", "The cut breaks 10.2 Sr–Se (3.24 Å), 5.1 Cu–Se (2.51 Å) and 5.1 Sr–F (2.47 Å) bonds per nm², besides 5.1 Cu–Cu (2.86 Å) contacts, for the two new faces together.", "The slab is bare and stoichiometric. A learned potential (PET-OMat) chose its cut and starting positions, from which r²SCAN relaxed it, with its middle held. A reconstruction may have been missed.", "The remaining notes are on the crystal's structure and ground state.", "r²SCAN puts Cu's and Ag's filled d levels too high, so such a compound's gap is typically 0.6 to 1.1 eV too narrow, and can close."], "values": {"surface_energy_J_per_m2": 0.6, "ionisation_energy_eV": 4.29, "electron_affinity_eV": 2.54, "ionisation_energy_hse06_eV": 4.91, "electron_affinity_hse06_eV": 2.42, "gap_at_face_eV": 1.4, "filled_surface_states_above_valence_top_eV": 0.25, "empty_surface_states_below_conduction_bottom_eV": 0.11, "tensile_surface_stress_averaged_over_directions_N_per_m": 0.5, "outer_atoms_move_out_from_slab_middle_A": {"Se": -0.03}}, "structure": {"origin_choice": 2, "cell": {"a": 4.05, "c": 8.846}, "sites": [["Sr", "2c", 0.25, 0.25, 0.3392], ["Cu", "2a", 0.75, 0.25, 0], ["Se", "2c", 0.25, 0.25, 0.8318], ["F", "2b", 0.75, 0.25, 0.5]], "relaxed_in": "r²SCAN", "starting_structure": "a calculated one from the Materials Project", "slab": {"atoms": 40, "thickness_A": 18.4, "surface_cell": {"a": 4.05, "b": 9.73, "gamma": 90.0}}}, "ground_state": {"method": "r²SCAN", "program": "dft", "energy_above_hull_meV_per_atom": 0, "magnetic_order": "none"}, "notes_on_the_results": {"notes": ["Another cut of this face gives 0.66 J/m²."]}, "run_times": {"this_property": ["The learned potential PET-OMat, first guess at the structure, which DFT may not use (8 atoms): 9 s on 4 vCPUs (Intel Xeon).", "The learned potential PET-OMat, screening and relaxations of candidate slabs, 3 runs (at most 128 atoms): from 35 s (1 face) to 4.7 min (12 faces) on 16 vCPUs (AMD EPYC), summing to 5.9 min.", "r²SCAN relaxation in a fixed cell, 8 runs (8 k-points, cell with vacuum): from 15 s (24 atoms, 6 steps) to 44 s (48 atoms, 6 steps) on 16 vCPUs (AMD EPYC), summing to 3.3 min.", "r²SCAN single point, 11 runs: from 7 s (8 atoms, 90 k-points) to 54 s (32 atoms, 10 k-points, cell with vacuum) on 4 vCPUs (AMD EPYC), summing to 4.8 min.", "r²SCAN single point, 4 runs (cell with vacuum): from 17 s to 22 s (both of those: 40 atoms, 15 k-points) on 16 vCPUs (AMD EPYC), summing to 79 s.", "r²SCAN single point with band energies, 4 runs (cell with vacuum): from 40 s (40 atoms, 15 k-points, bands at 26 k-points) to 56 s (48 atoms, 10 k-points, bands at 21 k-points) on 16 vCPUs (AMD EPYC), summing to 3.0 min.", "r²SCAN single point with band energies, 2 runs (8 atoms, bands at 1 k-point): 6 s (75 k-points) and 7 s (64 k-points) on 4 vCPUs (AMD EPYC).", "HSE06 single point (8 atoms, 64 k-points): 11 s on 16 vCPUs (AMD EPYC).", "HSE06 single point, 4 runs (6 k-points, cell with vacuum): from 28 s (24 atoms) to 75 s (32 atoms) on 16 vCPUs (AMD EPYC), summing to 3.1 min.", "Together these used 4.8 vCPU-hours.", "These runs were for 4 cuts of its faces together."]}}